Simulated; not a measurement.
{"formula": "LaSc2O2N", "space_group": "P-3m1", "property": "Bader charges", "method": {"name": "r²SCAN, with Bader's analysis of the density", "program": "our DFT code", "known_error": "In our tests on over 100 crystals, our DFT code's and VASP's mean charges of an element differed by 0.01 e in the median, and by about 0.3 e at most, in perchlorates, where our DFT code's match a calculation with all the electrons."}, "notes": ["A Bader charge is not an oxidation state: in a salt it's usually smaller, and in an alloy it also counts how the atoms share the space.", "Our own script averages the atoms' charges, and gives any maximum of the density on a bond between two like atoms of a non-metal or metalloid to those atoms.", "Electrons between the atoms, as in an electride, count as an atom's unless the density has a maximum there."], "structure": {"cell": {"a": 3.234, "c": 8.541}, "sites": [["La", "1a", 0, 0, 0], ["Sc", "2d", "1/3", "2/3", 0.3509], ["O", "2d", "1/3", "2/3", 0.783], ["N", "1b", 0, 0, 0.5]], "relaxed_in": "r²SCAN", "starting_structure": "a calculated one from the Open Quantum Materials Database"}, "values": {"mean_charges_e": {"La": 1.06, "Sc": 1.89, "O": -1.46, "N": -1.93}, "mean_basin_volumes_Å3": {"La": 20.4, "Sc": 8.9, "O": 12.4, "N": 14.4}}, "ground_state": {"method": "r²SCAN", "program": "our DFT code", "energy_above_hull_meV_per_atom": 55, "magnetic_order": "none"}, "run_times": {"this_property": ["Our DFT code, r²SCAN single point with Bader charges (6 atoms, 1,125 k-points): 12 s on 4 vCPUs (AMD EPYC)."]}}